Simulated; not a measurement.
{"formula": "Tl2BiP2S7", "space_group": "C2/c", "property": "the gap, split-off energies, and Rashba and valley splittings of an insulator", "method": {"name": "a study of the band edges with spin–orbit coupling, starting from the crystal as relaxed in r²SCAN+rVV10", "program": "dft", "settings": {"functional": "r2SCAN"}, "run_in": "r²SCAN with spin–orbit coupling", "as_run": ["The DFT code calculated the crystal again in r²SCAN with spin–orbit coupling, self-consistently and with no atom moved."], "in_general": "The DFT code finds the band edges self-consistently with spin–orbit coupling, on the ground state's structure. A Rashba or other linear coefficient is half the slope at which the spins' branches part, from where time reversal joins them. In r²SCAN, split-off energies lie typically 5% under the measurements in Carrier and Wei (arXiv:cond-mat/0403409). One giant Rashba splitting matches Sakano's photoemission (arXiv:1205.3005). The gaps are too narrow. The DFT code gives the levels and spins. Our own scripts take their differences and slopes, and take the crystal field out of a split-off energy by Hopfield's model."}, "notes": ["The DFT code calculated the crystal again in r²SCAN with spin–orbit coupling, self-consistently and with no atom moved.", "The crystal has an inversion, which with time reversal keeps every level twofold, so no band's spins are split."], "values": {"band_gap_with_spin–orbit_coupling_in_r²SCAN_in_eV": 1.78, "split-off_energy_of_the_valence_edge_in_r²SCAN_in_eV": null, "spin_splitting_at_the_valence_edge_in_r²SCAN_in_meV": 0, "linear_coefficient_of_the_valence_edge's_spin_splitting_in_r²SCAN_in_eV_Å": 0, "share_of_Rashba's_pattern_in_the_valence_edge's_spins_in_r²SCAN_in_%": 0, "share_of_the_valence_edge's_spins_on_one_axis_in_r²SCAN_in_%": null, "overall_share_of_the_valence_edge's_spins_on_one_axis_in_r²SCAN_in_%": null, "split-off_energy_of_the_conduction_edge_in_r²SCAN_in_eV": null, "spin_splitting_at_the_conduction_edge_in_r²SCAN_in_meV": 0, "linear_coefficient_of_the_conduction_edge's_spin_splitting_in_r²SCAN_in_eV_Å": 0, "share_of_Rashba's_pattern_in_the_conduction_edge's_spins_in_r²SCAN_in_%": 0, "share_of_the_conduction_edge's_spins_on_one_axis_in_r²SCAN_in_%": null, "overall_share_of_the_conduction_edge's_spins_on_one_axis_in_r²SCAN_in_%": null, "valley_splitting_of_the_valence_edge_in_r²SCAN_in_meV": 0}, "structure": {"cell": {"a": 23.042, "b": 6.69, "c": 18.422, "beta": 121.01}, "sites": [["Tl", "8f", 0.0095, 0.0288, 0.3831], ["Tl", "8f", 0.1799, 0.4966, 0.5258], ["Bi", "8f", 0.1616, 0.4525, 0.7452], ["P", "8f", 0.049, 0.4773, 0.811], ["P", "8f", 0.163, 0.0065, 0.1351], ["S", "8f", 0.0256, 0.48, 0.9006], ["S", "8f", 0.098, 0.2237, 0.8095], ["S", "8f", 0.0986, 0.2301, 0.5842], ["S", "8f", 0.1013, 0.2804, 0.308], ["S", "8f", 0.1051, 0.257, 0.1005], ["S", "8f", 0.218, 0.032, 0.765], ["S", "8f", 0.2288, 0.0124, 0.0911]], "relaxed_in": "r²SCAN+rVV10", "starting_structure": "a measured one from the Crystallography Open Database"}, "notes_on_the_results": {"notes": ["Band gap with the coupling: 1.78 eV, indirect, from a point near k = (0, 0.33, 0) to a point near k = (0.67, 0, 0.08), against 2.31 eV without it. At the conduction edge's k-point the direct gap is only 86 meV wider. Here k is in the reciprocal axes of the conventional cell.", "Without the coupling, neither edge is a threefold level that lies clear of the other bands, so no split-off energy is given."]}, "run_times": {"this_calculation": ["r²SCAN single point, 2 runs (48 atoms): 9 s (10 k-points) and 17 s (36 k-points) on 16 vCPUs (AMD EPYC).", "r²SCAN single point with band energies, 3 runs (48 atoms, 10 k-points): from 16 s (bands at 11 k-points) to 32 s (bands at 43 k-points) on 16 vCPUs (AMD EPYC), summing to 71 s.", "r²SCAN+SOC single point with band energies (48 atoms, 10 k-points, with a search for the band edges over many further k-points): 58 s on 16 vCPUs (AMD EPYC).", "Together these used 41 vCPU-minutes."]}}